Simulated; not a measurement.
{"material": "AlN with Mg on 16.7% of the cation sites and Zr on 16.7% of the cation sites, as a (0001) film at +2% biaxial strain", "series": ["AlN with 8 Mg on cation sites and 8 X on cation sites, in a cell of 48 formula units, as a film at +2% strain: the element X changes", "AlN with n Mg on cation sites and n Zr on cation sites, in a cell of 48 formula units, as a film at +2% strain: the number n changes", "AlN with 8 Mg on cation sites and 8 Zr on cation sites, in a cell of 48 formula units, as a film: the strain changes", "AlN with 8 X on cation sites and 8 Zr on cation sites, in a cell of 48 formula units, as a film at +2% strain: the element X changes"], "method": "Plane-wave PAW DFT in our DFT code, with static nuclei, in a neutral periodic cell of 48 formula units, Al32Mg8Zr8N48. Structures were searched with the learned potential PET-MAD, which also proposed the steps, and relaxed on r²SCAN+rVV10's forces at the k-point (¼, ¼, ¼). Values in r²SCAN, PBEsol and LDA are each relaxed again in that functional, on its own lattice, and HSE06's are single points on the r²SCAN+rVV10 structures. Energies, gaps and charges are taken on four k-points that include Γ, after a search for lower electronic states, which also tries spin in the main method, and in the others if the gap is narrow. A gap is between the last filled and the first empty level there, a defect's included. The smooth cutoff is centred at 570 eV, or 510 eV in HSE06. The film is a bulk cell with no surfaces, whose plane is held at this strain from the same composition's stress-free wurtzite phase (positive is tensile). Its height is free. The cations are in one fixed quasi-random arrangement. Coordinations are Hoppe's effective ones, with their weighted bond lengths. The dopants' and vacancies' sites aren't searched again in the reversed state, so it can differ in energy. Uniform reversal is a climbing elastic band on which the columns of atoms along c are held in step. The atoms are otherwise free. A barrier is its top over the starting state. That top wasn't tested for a second unstable direction, so a lower way may lie beside it. The polarisation is half the charge that a reversal moves along c, by Berry phases. Those phases, and the images' and the reversed state's energies, are at (¼, ¼, ¼). The steepest slope is the field along c at which the band's own path would run downhill throughout. Nothing is relaxed in a field, so it only estimates the intrinsic coercive field. Real films switch by nuclei and moving walls, at lower fields. The free path holds no atoms, and its barrier depends on the cell's size. It was searched with PET-MAD, on which its way between the saddles rests. The other methods have only the saddle that is highest in the main one.", "known_errors": ["The checks against measurements give mean differences, for r²SCAN+rVV10 unless another method is named. Our marks were set beforehand. A value's is in brackets, and changes between compositions or stresses have to be within 50% of their size, with 80% going the right way.", "The polarisation, against the remanent one of AlScN, AlBN, AlYN, AlGdN, GaScN and ZnMgO films: 7% off on 15 values (mark 10%); the changes are 37% off; 6 of 6 go the right way. This met our marks.", "The steepest slope of a uniform reversal's energy against its polarisation, in stress-free cells, against alloy films' coercive fields: 4.0 times as large on 9 values (mark 50%). This missed our marks. In clamped AlScN it's 6 times. Films switch by nuclei and moving walls.", "That slope's relative changes, against those of coercive fields: the changes are 39% off; 12 of 14 go the right way. This met our marks.", "Barriers have no measured values. Other dopants weren't checked, nor the effects of vacancies.", "VASP's r²SCAN+rVV10 differs by 1% on 6 barriers (of 228 meV per formula unit on average).", "In undoped crystals, on 24 barriers (of 409 meV per formula unit on average), the differences from the RPA are 3% for r²SCAN+rVV10, 4% for r²SCAN, 8% for PBEsol, 4% for LDA and 2% for HSE06.", "The free path is searched twice, the second time harder, and the lower sound one is kept. ", "Our DFT code warns that the Berry phases' mesh is coarse, but 2×2×4 k-points changed 7 polarisations by 0.2% at most.", "Another quasi-random arrangement of the dopants changed 12 uniform barriers by 4% on average, and 19 meV per formula unit at most."], "starting_state": {"r²SCAN+rVV10": {"a_A": 3.308, "c_A": 4.924, "c_over_a": 1.489, "mean_u": 0.4012, "least_and_most_buckling_of_a_column_A": [0.27, 0.6], "volume_per_cation_site_A3": 23.33, "by_element": {"Al": {"coordination": 3.9, "bond_A": 1.917, "bader_charge_e": 2.49}, "Mg": {"coordination": 4.0, "bond_A": 2.084, "bader_charge_e": 1.7}, "Zr": {"coordination": 4.0, "bond_A": 2.08, "bader_charge_e": 2.3}, "N": {"coordination": 3.8, "bond_A": 1.959, "bader_charge_e": -2.33}}, "mean_stress_in_the_plane_GPa": 5.8}, "gap_eV": {"r²SCAN+rVV10": 2.16, "HSE06": 2.95}}, "uniform_reversal": {"by the layered hexagonal structure": {"motion": "Each buckled layer flattens, and buckles the other way.", "barrier_meV_per_formula_unit": {"r²SCAN+rVV10": 140.2, "r²SCAN": 149.1, "PBEsol": 108.4, "LDA": 104.3, "HSE06": 136.9}, "polarisation_uC_per_cm2": {"r²SCAN+rVV10": 101.7, "r²SCAN": 102.5, "PBEsol": 99.0, "LDA": 99.2}, "steepest_slope_as_a_field_there_and_back_MV_per_cm": {"r²SCAN+rVV10": [16.0, 15.2], "r²SCAN": [16.6, 15.9], "PBEsol": [12.9, 12.3], "LDA": [12.9, 12.2]}, "reversed_state's_energy_meV_per_formula_unit": {"r²SCAN+rVV10": -6.0, "r²SCAN": -5.7, "PBEsol": -6.3, "LDA": -6.7}, "r²SCAN+rVV10": {"anions'_mean_travel_against_the_cations_A": 0.971, "effective_charge_of_an_anion_over_that_travel_e": -3.05, "images": {"charge_switched_uC_per_cm2": [0.0, 7.9, 18.3, 31.1, 47.1, 70.7, 98.3, 129.0, 154.5, 171.4, 184.5, 195.3, 203.4], "energy_meV_per_formula_unit": [0.0, 8.0, 30.2, 59.6, 91.8, 125.7, 140.1, 123.0, 85.7, 52.5, 23.6, 1.9, -6.0], "largest_force_left_eV_per_A": 0.05}}, "top": {"r²SCAN+rVV10": {"a_A": 3.308, "c_A": 4.444, "c_over_a": 1.344, "mean_u": 0.4969, "least_and_most_buckling_of_a_column_A": [0.0, 0.04], "volume_per_cation_site_A3": 21.06, "by_element": {"Al": {"coordination": 3.9, "bond_A": 1.899, "bader_charge_e": 2.52}, "Mg": {"coordination": 4.3, "bond_A": 2.048, "bader_charge_e": 1.7}, "Zr": {"coordination": 4.5, "bond_A": 2.068, "bader_charge_e": 2.29}, "N": {"coordination": 3.9, "bond_A": 1.943, "bader_charge_e": -2.34}}, "mean_stress_in_the_plane_GPa": -13.7}, "gap_eV": {"r²SCAN+rVV10": 0.99, "HSE06": 1.69}}}}, "lowest_free_path_found": {"search": "PET-MAD relaxed 10 paths, towards 1 reversed state. The one that was kept, by its r²SCAN+rVV10 top, began as the route by the layered hexagonal structure, taken by single columns. It has 16 high summits in PET-MAD, of which r²SCAN+rVV10 refined 3.", "barrier_meV_per_formula_unit": {"r²SCAN+rVV10": 52.0, "r²SCAN": 51.2, "PBEsol": 49.1, "LDA": 48.9, "HSE06": 50.9}, "r²SCAN+rVV10": {"barrier_eV_per_cell": 2.5, "barrier_over_the_lowest_uniform_one": 0.37, "columns_at_the_top": {"under a fifth of the way": 7, "on their way": 1, "over four fifths of the way": 16}}, "top": {"r²SCAN+rVV10": {"a_A": 3.308, "c_A": 4.904, "c_over_a": 1.483, "mean_u": 0.5293, "least_and_most_buckling_of_a_column_A": [-0.58, 0.57], "volume_per_cation_site_A3": 23.24, "by_element": {"Al": {"coordination": 3.9, "bond_A": 1.908, "bader_charge_e": 2.49}, "Mg": {"coordination": 4.0, "bond_A": 2.085, "bader_charge_e": 1.7}, "Zr": {"coordination": 4.1, "bond_A": 2.086, "bader_charge_e": 2.31}, "N": {"coordination": 3.8, "bond_A": 1.951, "bader_charge_e": -2.33}}, "mean_stress_in_the_plane_GPa": 3.4}, "gap_eV": {"r²SCAN+rVV10": 2.29, "HSE06": 3.05}}}, "changes": {"from": "AlN with Mg on 16.7% of the cation sites and Zr on 16.7% of the cation sites, as a (0001) film at 0% biaxial strain", "the barrier to uniform reversal by the layered hexagonal structure, in meV per formula unit": {"r²SCAN+rVV10": -115.3, "r²SCAN": -114.0, "PBEsol": -110.7, "LDA": -114.2, "HSE06": -113.0, "methods_agree_on_the_sign": "yes"}, "the barrier on the lowest free path found, in meV per formula unit": {"r²SCAN+rVV10": -9.0, "r²SCAN": -7.5, "PBEsol": -11.0, "LDA": -12.4, "HSE06": -7.6, "methods_agree_on_the_sign": "yes"}, "the polarisation that reverses by the layered hexagonal structure, in μC/cm²": {"r²SCAN+rVV10": -13.2, "r²SCAN": -12.7, "PBEsol": -14.4, "LDA": -15.1, "methods_agree_on_the_sign": "yes"}}, "r²SCAN+rVV10_structure_at_the_top_by_the_layered_hexagonal_structure": {"cell_A": [[9.924, 0.0, 0.0], [0.0, 11.459, 0.0], [0.0, 0.0, 8.889]], "fractional_positions": {"Al": "0.9954 0.0126 0.9757; 0.1636 0.2456 0.9797; 0.9994 0.1632 0.2313; 0.9893 0.0054 0.4763; 0.1608 0.2457 0.4734; 0.9991 0.1683 0.7213; 0.1611 0.4095 0.7224; 0.9963 0.6739 0.2297; 0.1663 0.9343 0.2282; 0.9935 0.4992 0.4801; 0.9910 0.6686 0.7215; 0.1641 0.9330 0.7235; 0.3308 0.1662 0.2366; 0.5014 0.4050 0.2293; 0.5056 0.2431 0.4854; 0.3370 0.4955 0.9666; 0.5064 0.7494 0.9482; 0.5002 0.9246 0.2224; 0.5118 0.7556 0.5033; 0.5017 0.9198 0.7307; 0.8323 0.2422 0.9618; 0.6662 0.1563 0.2327; 0.6703 0.9935 0.4774; 0.8299 0.2419 0.4915; 0.6694 0.1569 0.7213; 0.8327 0.4111 0.7206; 0.6634 0.4999 0.9519; 0.8361 0.9245 0.2104; 0.6699 0.5009 0.5013; 0.8297 0.7584 0.4869; 0.6754 0.6690 0.7289; 0.8354 0.9223 0.7416", "Mg": "0.1655 0.4092 0.2294; 0.3371 0.0020 0.9730; 0.3420 0.0050 0.4789; 0.3272 0.1645 0.7162; 0.5055 0.4125 0.7249; 0.3365 0.6673 0.7270; 0.6660 0.9939 0.9757; 0.8294 0.7587 0.9652", "Zr": "0.0007 0.4963 0.9719; 0.1657 0.7644 0.9667; 0.1618 0.7608 0.4821; 0.5010 0.2464 0.9651; 0.3414 0.6663 0.2200; 0.3349 0.4886 0.4877; 0.8267 0.4057 0.2347; 0.6726 0.6694 0.2217", "N": "0.9984 0.0042 0.2261; 0.1601 0.2387 0.2281; 0.9939 0.1676 0.4771; 0.1482 0.4120 0.4786; 0.9978 0.0065 0.7224; 0.1527 0.2529 0.7216; 0.9971 0.1740 0.9722; 0.1774 0.4109 0.9699; 0.9952 0.5120 0.2267; 0.1584 0.7603 0.2242; 0.9865 0.6618 0.4772; 0.1534 0.9310 0.4710; 0.9956 0.5009 0.7229; 0.1520 0.7598 0.7227; 0.9969 0.6688 0.9712; 0.1539 0.9339 0.9768; 0.3352 0.0016 0.2285; 0.5058 0.2442 0.2297; 0.3332 0.1849 0.4654; 0.5184 0.4088 0.4731; 0.3337 0.9889 0.7213; 0.5122 0.2405 0.7217; 0.3225 0.1723 0.9846; 0.5021 0.4262 0.9766; 0.3438 0.4903 0.2237; 0.5055 0.7626 0.2245; 0.3467 0.6717 0.4732; 0.5124 0.9104 0.4750; 0.3227 0.4926 0.7226; 0.5146 0.7510 0.7239; 0.3431 0.6612 0.9736; 0.4991 0.9034 0.9739; 0.6683 0.9964 0.2327; 0.8314 0.2329 0.2282; 0.6694 0.1607 0.4750; 0.8317 0.4123 0.4819; 0.6700 0.9965 0.7169; 0.8313 0.2481 0.7209; 0.6785 0.1636 0.9754; 0.8196 0.4068 0.9700; 0.6546 0.4925 0.2257; 0.8448 0.7617 0.2319; 0.6705 0.6642 0.4791; 0.8361 0.9174 0.4752; 0.6803 0.5053 0.7237; 0.8341 0.7546 0.7175; 0.6629 0.6597 0.9703; 0.8458 0.9252 0.9729"}}, "run_times": ["one route's r²SCAN+rVV10 relaxations and elastic bands in our DFT code, with starts and steps from PET-MAD (96 atoms): 787 s on 8 vCPUs (AMD EPYC 9755).", "a search for paths with PET-MAD, and its r²SCAN+rVV10 saddles in our DFT code, 2 runs (96 atoms): 2,727 to 5,042 s each on 16 vCPUs (Intel Xeon 6975P-C, Intel Xeon Platinum 8488C).", "r²SCAN+rVV10 single points in our DFT code, with a search for lower electronic states and Bader charges (96 atoms): 577 s on 8 vCPUs (AMD EPYC 9755).", "the phases, bands and saddle relaxed again in r²SCAN, in our DFT code, with steps from PET-MAD (96 atoms): 519 s on 8 vCPUs (AMD EPYC 9755).", "r²SCAN single points in our DFT code, with a search for lower electronic states (96 atoms): 228 s on 8 vCPUs (AMD EPYC 9755).", "the phases, bands and saddle relaxed again in PBEsol, in our DFT code, with steps from PET-MAD (96 atoms): 312 s on 8 vCPUs (AMD EPYC 9755).", "PBEsol single points in our DFT code, with a search for lower electronic states (96 atoms): 200 s on 8 vCPUs (AMD EPYC 9755).", "the phases, bands and saddle relaxed again in LDA, in our DFT code, with steps from PET-MAD (96 atoms): 488 s on 8 vCPUs (Intel Xeon 6975P-C).", "LDA single points in our DFT code, with a search for lower electronic states (96 atoms): 261 s on 8 vCPUs (AMD EPYC 9755).", "HSE06 single points in our DFT code, with a search for lower electronic states (96 atoms): 54 s on one H100.", "r²SCAN+rVV10 single points in our DFT code, with a search for lower electronic states and Berry phases (96 atoms): 743 s on 8 vCPUs (AMD EPYC 9845).", "r²SCAN single points in our DFT code, with a search for lower electronic states and Berry phases (96 atoms): 477 s on 8 vCPUs (AMD EPYC 9755).", "PBEsol single points in our DFT code, with a search for lower electronic states and Berry phases (96 atoms): 133 s on 8 vCPUs (AMD EPYC 9755).", "LDA single points in our DFT code, with a search for lower electronic states and Berry phases (96 atoms): 117 s on 8 vCPUs (AMD EPYC 9755)."]}